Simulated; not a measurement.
{"series": "Ru–O pairs in conductors", "what_changes": "the host", "about": "These values are gathered from the members' own records, and the series may have further members that aren't given here. A pair of members is compared in the methods that have both. The methods disagree on it if two put it in opposite orders, each by more than any stated margin, and it's otherwise too close to tell if one is within that margin. Signs are counted likewise. A percentage is null where the mean size is within the margin. Agreement between methods doesn't show that they're right.", "quantities": [{"quantity": "the greatest binding energy among the forms calculated, positive where the two attract, in eV", "methods_and_checks": [{"for": ["Al, with Ru (in place of Al) and O (between the sites)"], "about": "Plane-wave PAW DFT in VASP 6.6.1, at 0 K and with no zero-point energy, in one periodic supercell of the ideal crystal. The learned potential PET-MAD proposed starts, and r²SCAN relaxed them. PBEsol and RPBE are single points on those structures, scaled to each one's own volume, and might themselves prefer others. r²SCAN is corrected to a denser k-mesh, on which the other two ran self-consistently. All three share r²SCAN's correction for elastic images. Against five measured pairs of substitutional metals in Cu and Ag, r²SCAN's mean error is 0.03 eV (29%), and it missed our mark on their differences, so close members may be out of order. It binds six measured pairs with interstitial guests in Nb and Ta 8 to 80% too weakly, which met our mark for two interstitials, and missed it for an interstitial with a substitutional guest. Compounds haven't been checked. In three tests in Al and Cu, a larger cell moved r²SCAN's values by 0.001 to 0.08 eV (2 to 60%)."}, {"for": ["Cu, with Ru (in place of Cu) and O (between the sites)", "CuAl₂, with Ru (in place of Cu) and O (between the sites)", "Ir, with Ru (in place of Ir) and O (off-centre in a vacancy of Ir)", "Mo, with Ru (in place of Mo) and O (between the sites)", "NiAl, with Ru (in place of Ni) and O (off-centre in a vacancy of Ni)", "Rh, with Ru (in place of Rh) and O (between the sites)"], "about": "Plane-wave PAW DFT in VASP 6.6.1, at 0 K and with no zero-point energy, in one periodic supercell of the ideal crystal. The learned potential PET-MAD proposed starts, and r²SCAN relaxed them. PBEsol and RPBE are single points on those structures, scaled to each one's own volume, and might themselves prefer others. All three share r²SCAN's corrections for a denser k-mesh and for elastic images. Against five measured pairs of substitutional metals in Cu and Ag, r²SCAN's mean error is 0.03 eV (29%), and it missed our mark on their differences, so close members may be out of order. It binds six measured pairs with interstitial guests in Nb and Ta 8 to 80% too weakly, which met our mark for two interstitials, and missed it for an interstitial with a substitutional guest. Compounds haven't been checked. In three tests in Al and Cu, a larger cell moved r²SCAN's values by 0.001 to 0.08 eV (2 to 60%)."}, {"for": ["fcc-Co, with Ru (in place of Co) and O (between the sites)"], "about": "Plane-wave PAW DFT in VASP 6.6.1, at 0 K and with no zero-point energy, in one periodic supercell of the ideal crystal. The learned potential PET-MAD proposed starts, and r²SCAN relaxed them. PBEsol and RPBE are single points on those structures, scaled to each one's own volume, and might themselves prefer others. All three share r²SCAN's corrections for a denser k-mesh and for elastic images. Against five measured pairs of substitutional metals in Cu and Ag, r²SCAN's mean error is 0.03 eV (29%), and it missed our mark on their differences, so close members may be out of order. It binds six measured pairs with interstitial guests in Nb and Ta 8 to 80% too weakly, which met our mark for two interstitials, and missed it for an interstitial with a substitutional guest. Compounds haven't been checked. In three tests in Al and Cu, a larger cell moved r²SCAN's values by 0.001 to 0.08 eV (2 to 60%). r²SCAN overstates cobalt's moment, which may shift these energies. In this host it often binds close pairs with C or N far more strongly than the other two methods, by enough to change the sign."}], "members": [{"member": "Al, with Ru (in place of Al) and O (between the sites)", "note": "r²SCAN's are 3.37 Å apart. Its own record lists doubts.", "r²SCAN": 0.066, "PBEsol": 0.043, "RPBE": 0.033}, {"member": "Cu, with Ru (in place of Cu) and O (between the sites)", "note": "r²SCAN's are 2.00 Å apart.", "r²SCAN": 0.023, "PBEsol": 0.044, "RPBE": 0.031}, {"member": "CuAl₂, with Ru (in place of Cu) and O (between the sites)", "note": "r²SCAN's are 3.82 Å apart. Its own record lists doubts.", "r²SCAN": 0.124, "PBEsol": 0.122, "RPBE": 0.123}, {"member": "Ir, with Ru (in place of Ir) and O (off-centre in a vacancy of Ir)", "note": "r²SCAN's are 1.97 Å apart. Its own record lists doubts.", "r²SCAN": 0.235, "PBEsol": 0.238, "RPBE": 0.217}, {"member": "Mo, with Ru (in place of Mo) and O (between the sites)", "note": "r²SCAN's are 4.84 Å apart. Its own record lists doubts.", "r²SCAN": 0.248, "PBEsol": 0.237, "RPBE": 0.228}, {"member": "NiAl, with Ru (in place of Ni) and O (off-centre in a vacancy of Ni)", "note": "r²SCAN's are 4.15 Å apart. Its own record lists doubts.", "r²SCAN": 0.119, "PBEsol": 0.114, "RPBE": 0.106}, {"member": "Rh, with Ru (in place of Rh) and O (between the sites)", "note": "r²SCAN's are 1.91 Å apart.", "r²SCAN": 0.14, "PBEsol": 0.139, "RPBE": 0.138}, {"member": "fcc-Co, with Ru (in place of Co) and O (between the sites)", "note": "r²SCAN's are 3.07 Å apart. Its own record lists doubts.", "r²SCAN": 0.005, "PBEsol": -0.002, "RPBE": -0.015}], "agreement": {"margin": 0.02, "all methods": {"on_each_member's_sign": {"agree": 7, "disagree": 0, "too_close_to_tell": 1}, "on_each_pair's_order": {"agree": 23, "disagree": 0, "too_close_to_tell": 5}}, "PBEsol against r²SCAN": {"on_each_member's_sign": {"agree": 7, "disagree": 0, "too_close_to_tell": 1}, "on_each_pair's_order": {"agree": 23, "disagree": 0, "too_close_to_tell": 5}, "mean_difference": -0.00313, "mean_absolute_difference_as_percent_of_the_mean_size": 7.6, "mean_absolute_difference_in_changes_between_members_as_percent_of_their_mean_size": 13.4}, "RPBE against r²SCAN": {"on_each_member's_sign": {"agree": 7, "disagree": 0, "too_close_to_tell": 1}, "on_each_pair's_order": {"agree": 23, "disagree": 0, "too_close_to_tell": 5}, "mean_difference": -0.0124, "mean_absolute_difference_as_percent_of_the_mean_size": 12.0, "mean_absolute_difference_in_changes_between_members_as_percent_of_their_mean_size": 14.8}}}, {"quantity": "the binding energy of the closest form calculated (r²SCAN's lowest of any within 0.15 Å of the least distance), positive where the two attract, in eV", "methods_and_checks": [{"for": ["Al, with Ru (in place of Al) and O (between the sites)"], "about": "Plane-wave PAW DFT in VASP 6.6.1, at 0 K and with no zero-point energy, in one periodic supercell of the ideal crystal. The learned potential PET-MAD proposed starts, and r²SCAN relaxed them. PBEsol and RPBE are single points on those structures, scaled to each one's own volume, and might themselves prefer others. r²SCAN is corrected to a denser k-mesh, on which the other two ran self-consistently. All three share r²SCAN's correction for elastic images. Against five measured pairs of substitutional metals in Cu and Ag, r²SCAN's mean error is 0.03 eV (29%), and it missed our mark on their differences, so close members may be out of order. It binds six measured pairs with interstitial guests in Nb and Ta 8 to 80% too weakly, which met our mark for two interstitials, and missed it for an interstitial with a substitutional guest. Compounds haven't been checked. In three tests in Al and Cu, a larger cell moved r²SCAN's values by 0.001 to 0.08 eV (2 to 60%)."}, {"for": ["Cu, with Ru (in place of Cu) and O (between the sites)", "CuAl₂, with Ru (in place of Cu) and O (between the sites)", "Ir, with Ru (in place of Ir) and O (off-centre in a vacancy of Ir)", "Mo, with Ru (in place of Mo) and O (between the sites)", "NiAl, with Ru (in place of Ni) and O (off-centre in a vacancy of Ni)", "Rh, with Ru (in place of Rh) and O (between the sites)"], "about": "Plane-wave PAW DFT in VASP 6.6.1, at 0 K and with no zero-point energy, in one periodic supercell of the ideal crystal. The learned potential PET-MAD proposed starts, and r²SCAN relaxed them. PBEsol and RPBE are single points on those structures, scaled to each one's own volume, and might themselves prefer others. All three share r²SCAN's corrections for a denser k-mesh and for elastic images. Against five measured pairs of substitutional metals in Cu and Ag, r²SCAN's mean error is 0.03 eV (29%), and it missed our mark on their differences, so close members may be out of order. It binds six measured pairs with interstitial guests in Nb and Ta 8 to 80% too weakly, which met our mark for two interstitials, and missed it for an interstitial with a substitutional guest. Compounds haven't been checked. In three tests in Al and Cu, a larger cell moved r²SCAN's values by 0.001 to 0.08 eV (2 to 60%)."}, {"for": ["fcc-Co, with Ru (in place of Co) and O (between the sites)"], "about": "Plane-wave PAW DFT in VASP 6.6.1, at 0 K and with no zero-point energy, in one periodic supercell of the ideal crystal. The learned potential PET-MAD proposed starts, and r²SCAN relaxed them. PBEsol and RPBE are single points on those structures, scaled to each one's own volume, and might themselves prefer others. All three share r²SCAN's corrections for a denser k-mesh and for elastic images. Against five measured pairs of substitutional metals in Cu and Ag, r²SCAN's mean error is 0.03 eV (29%), and it missed our mark on their differences, so close members may be out of order. It binds six measured pairs with interstitial guests in Nb and Ta 8 to 80% too weakly, which met our mark for two interstitials, and missed it for an interstitial with a substitutional guest. Compounds haven't been checked. In three tests in Al and Cu, a larger cell moved r²SCAN's values by 0.001 to 0.08 eV (2 to 60%). r²SCAN overstates cobalt's moment, which may shift these energies. In this host it often binds close pairs with C or N far more strongly than the other two methods, by enough to change the sign."}], "members": [{"member": "Al, with Ru (in place of Al) and O (between the sites)", "note": "r²SCAN's are 2.23 Å apart. Its own record lists doubts.", "r²SCAN": -0.728, "PBEsol": -0.706, "RPBE": -0.672}, {"member": "Cu, with Ru (in place of Cu) and O (between the sites)", "note": "r²SCAN's are 2.00 Å apart.", "r²SCAN": 0.023, "PBEsol": 0.044, "RPBE": 0.031}, {"member": "CuAl₂, with Ru (in place of Cu) and O (between the sites)", "note": "r²SCAN's are 3.19 Å apart. Its own record lists doubts.", "r²SCAN": 0.008, "PBEsol": 0.005, "RPBE": 0.027}, {"member": "Ir, with Ru (in place of Ir) and O (off-centre in a vacancy of Ir)", "note": "r²SCAN's are 1.97 Å apart. Its own record lists doubts.", "r²SCAN": 0.235, "PBEsol": 0.238, "RPBE": 0.217}, {"member": "Mo, with Ru (in place of Mo) and O (between the sites)", "note": "r²SCAN's are 1.96 Å apart. Its own record lists doubts.", "r²SCAN": 0.156, "PBEsol": 0.148, "RPBE": 0.132}, {"member": "NiAl, with Ru (in place of Ni) and O (off-centre in a vacancy of Ni)", "note": "r²SCAN's are 3.37 Å apart. Its own record lists doubts.", "r²SCAN": 0.089, "PBEsol": 0.087, "RPBE": 0.084}, {"member": "Rh, with Ru (in place of Rh) and O (between the sites)", "note": "r²SCAN's are 1.91 Å apart.", "r²SCAN": 0.14, "PBEsol": 0.139, "RPBE": 0.138}, {"member": "fcc-Co, with Ru (in place of Co) and O (between the sites)", "note": "r²SCAN's are 2.03 Å apart. Its own record lists doubts.", "r²SCAN": -0.274, "PBEsol": -0.111, "RPBE": -0.195}], "agreement": {"margin": 0.02, "all methods": {"on_each_member's_sign": {"agree": 7, "disagree": 0, "too_close_to_tell": 1}, "on_each_pair's_order": {"agree": 26, "disagree": 0, "too_close_to_tell": 2}}, "PBEsol against r²SCAN": {"on_each_member's_sign": {"agree": 7, "disagree": 0, "too_close_to_tell": 1}, "on_each_pair's_order": {"agree": 26, "disagree": 0, "too_close_to_tell": 2}, "mean_difference": 0.0244, "mean_absolute_difference_as_percent_of_the_mean_size": 13.5, "mean_absolute_difference_in_changes_between_members_as_percent_of_their_mean_size": 14.9}, "RPBE against r²SCAN": {"on_each_member's_sign": {"agree": 7, "disagree": 0, "too_close_to_tell": 1}, "on_each_pair's_order": {"agree": 26, "disagree": 0, "too_close_to_tell": 2}, "mean_difference": 0.0141, "mean_absolute_difference_as_percent_of_the_mean_size": 12.8, "mean_absolute_difference_in_changes_between_members_as_percent_of_their_mean_size": 12.5}}}]}